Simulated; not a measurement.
{"formula": "Sr3Cu4Ge4", "space_group": "Immm", "property": "optical response and colour of a metal", "method": {"name": "r²SCAN", "program": "dft", "known_error": "In our tests on 21 metals, its reflectance near 633 nm missed the measured one by 4 percentage points in the median, but by 19 to 28 in copper, TiN and AuAl₂, and in an earlier test by 38 in VN."}, "notes": ["The spectrum is that of independent particles, without local fields or spin–orbit coupling. The free electrons' damping isn't calculated, but taken as 0.1 eV. The transitions between bands are smeared by 0.1 eV, and their lifetimes, which would smooth peaks and dips, are left out.", "A reflectance is a flat surface's at normal incidence, and the colour is that of its mirror reflection in daylight. They and ε are means over polarisations. The film is free-standing and has that mean ε, and the sunlight is AM1.5G. The sphere is far smaller than the wavelength, and a value for a range is a mean over photon energy.", "r²SCAN puts the filled d bands of Cu too high, so any transitions from them begin too low, in a true metal by some tenths of an eV.", "The lowest plasmon is taken as the first energy at which ε₁ rises through zero with an ε₂ under 2, or under 5 if that zero is sharp. The strongest peak of energy loss can lie far higher. Over 8 eV ε₁ often grazes zero, so the plasmon can be many eV wide, and another zero could have counted. Its energy hasn't been tested against measurement."], "structure": {"cell": {"a": 4.28, "b": 4.39, "c": 24.426}, "sites": [["Sr", "2a", 0, 0, 0], ["Sr", "4j", 0.5, 0, 0.1508], ["Cu", "4i", 0, 0, 0.2493], ["Cu", "4j", 0.5, 0, 0.4012], ["Ge", "4i", 0, 0, 0.4486], ["Ge", "4j", 0.5, 0, 0.3006]], "relaxed_in": "r²SCAN", "starting_structure": "a calculated one from the Open Quantum Materials Database"}, "values": {"unscreened_plasma_energy_of_free_electrons_eV": 3.93, "least_unscreened_plasma_energy_over_polarisations_eV": 3.29, "polarisation_of_plasmon_and_onset": "along a", "lowest_plasmon_eV": 13.24, "interband_onset_eV": null, "reflectance_percent": {"450 nm": 36, "550 nm": 46, "633 nm": 48, "650 nm": 49}, "permittivity_at_633_nm": {"ε1": -1.6, "ε2": 8.9}, "interband_ε2": {"0.5 eV": 50, "0.75 eV": 25, "1 eV": 26, "1.25 eV": 15, "1.5 eV": 15, "2 eV": 8.6, "3 eV": 9.0, "5 eV": 6.8}, "plasmonic_quality_−ε1/ε2_at_633_nm": 0.18, "colour_CIELAB": {"L*": 73, "a*": -2, "b*": 9, "C*": 9}, "sunlight_absorbed_by_an_opaque_piece_percent": 47, "daylight_through_a_10_nm_film_percent": 45, "width_of_hyperbolic_range_eV": 0.09, "absorption_of_a_small_sphere_in_water_um2_per_um3": {"400 to 700 nm": 23, "700 to 1350 nm": 9.3}, "mean_interband_ε2_from_800_to_2500_nm": 24}, "ground_state": {"method": "r²SCAN", "program": "dft", "energy_above_hull_meV_per_atom": 30, "magnetic_order": "none"}, "notes_on_the_results": {"notes": ["The free electrons' plasma energy is 3.93 eV (4.4 along a, 4.0 along b and 3.3 along c). The plasmon is given for light polarised along a, where the crystal conducts best. That polarisation's ε₁ first rises through zero at 1.33 eV, but with an ε₂ of 15 that is too damped to count as a plasmon. The lowest zero that is sharp, or has little loss, is the plasmon at 13.24 eV.", "For light polarised along a, the ε₂ of the transitions between bands is already over 1 at 0.3 eV, the lowest energy that is looked at, so no onset is given. A clear window, in which it stays under 1 just above the plasmon, is looked for only where the plasmon lies under 5 eV.", "At 633 nm, by axis, ε is −3.0 + 10i along a, 6.8 + 6.3i along b and −8.5 + 10i along c. Depending on the polarisation, it reflects 50% along a, 29% along b and 64% along c, a contrast of 36 points by the unrounded values.", "Between 0.5 and 5 eV, a small sphere of it in water absorbs with its most prominent peak at 2.54 eV, where its cross-section for each volume is 31 μm² per μm³ and ε is −2.7 + 4.7i for the polarisation that absorbs most. By 5 eV that cross-section has risen further, to 67. The sphere's plasmon needs ε₁ near −3.5 and a small ε₂.", "From 1.76 eV to 1.85 eV the crystal is hyperbolic: ε₁ is negative for one polarisation and positive for another, and in both larger in size than ε₂. The loss matters least at 1.83 eV, where ε is −4.6 + 13i along a, 5.7 + 5.4i along b and −11 + 11i along c. Its lower end is set by the positive ε₁, and just beyond it ε is 4.9 + 5.0i along b. Its upper end is set by the negative ε₁, and just beyond it ε is −10 + 10i along c."]}, "run_times": {"this_property": ["r²SCAN single point with independent-particle optics (11 atoms, 256 k-points, 128-point k-mesh for the optics, 164 bands, k·p interpolation between the k-points): 3.0 min on 4 vCPUs (AMD EPYC)."]}}